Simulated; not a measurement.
{"material": "amorphous Hf₀.₆Mg₀.₄O₁.₆ on GaN", "family": "amorphous insulators on GaN and silicon carbide", "design": {"channel": "GaN", "host": "Hf", "guest": "Mg", "share": 0.4, "nitrogen": 0}, "what": "one periodic stack of amorphous Hf₀.₆Mg₀.₄O₁.₆ and GaN(0001), with two interfaces", "formula": "Ga120Hf27Mg18H18N120O81", "method": "Quenched from the melt with the learned potential PET-MAD, and partly relaxed in r²SCAN with the channel's inner planes held. The barriers use this stack's line-up, HSE06 edges for the channel, and dielectric-dependent PBE0 edges for the vibrating glass. The channel is two mirrored halves, whose backs are capped with hydrogen and face each other across a gap.", "check_against_measurements": {"summary": "Barriers for holes were compared with 18 photoemission values from three groups, mostly of simple oxides on GaN. A change of insulator within one group's values was 0.63 eV off, against 1.03 eV for predicting no change, but among the metal oxides alone it was hardly better than predicting no change. Barriers for electrons failed the same check (1.6 eV off, no better than no change), and oxynitrides, the interface's own dipole and the other properties are unchecked.", "properties": {"barrier for holes": {"bar": "missed, with an error in a change of 0.63 eV, where 0.5 was allowed and predicting no change gives 1.03", "least_change_taken_as_resolved": "0.65 eV"}}, "failed": {"barrier for electrons": "an error in a change of 1.63 eV, against a bar of 0.50 and 1.60 for predicting no change"}}, "known_limit": "Against 12 measured cases on GaN and SiC, ten of this method's conduction edges were within about 0.8 eV, as often high as low. MgO's was about 3 eV too low, and that of an oxide of Al and Ti 1.5 eV too high. So a change in the barrier for electrons between insulators was no better than predicting none.", "caveats": ["By our own rule, a cell is partly crystallised if its cations' strongest Bragg peak is over half a perfect crystal's. Glassy ones have 0.15 to 0.4 of it, and some lie between.", "The hybrid's gaps of these glasses can miss those of real films by about 2 eV either way. Silica's is 9.9 eV against a measured 8.9 (Afanas'ev and Stesmans, 2000), and MgO's barriers on GaN are 2.3 eV for holes and 0.1 for electrons, against a measured 1.2 and 2.8 (Supardan and colleagues, 2019)."], "against_photoemission": "This very pair wasn't compared. In the check's HfO₂ on GaN, the barrier for holes is 0.31 eV above the median of 2 series of measurements (whose values span 1.3 eV). This design may miss by another amount.", "quench_ps": 13.8, "partly_crystallised": false, "strongest_bragg_peak_of_the_cations": 0.426, "barriers_ev": {"electrons": 2.253, "holes": 0.83}, "r2scan_gap_at_one_k_point_ev": 2.276, "largest_force_left_ev_angstrom": 0.413, "structure_from_learned_potential": {"lattice_angstrom": [[9.567, 5.524, 0.0], [-9.567, 5.524, 0.0], [0.0, 0.0, 46.283]], "sites_fractional": [["Ga", 0.0003, 0.5007, 0.6059], ["Ga", 0.1644, 0.8355, 0.6056], ["Ga", 0.0011, 0.0022, 0.606], ["Ga", 0.1668, 0.3353, 0.6074], ["Ga", 0.3359, 0.6696, 0.6056], ["Ga", 0.3348, 0.1728, 0.6069], ["Ga", 0.5004, 0.4992, 0.608], ["Ga", 0.6678, 0.8348, 0.6054], ["Ga", 0.5005, 0.003, 0.5978], ["Ga", 0.667, 0.3399, 0.6075], ["Ga", 0.8358, 0.6685, 0.6065], ["Ga", 0.8375, 0.1698, 0.6066], ["N", 0.1674, 0.6686, 0.5925], ["N", 0.3329, 0.0033, 0.5925], ["N", 0.1668, 0.1686, 0.5925], ["N", 0.3347, 0.5019, 0.5932], ["N", 0.5025, 0.8364, 0.5912], ["N", 0.5013, 0.3348, 0.592], ["N", 0.6676, 0.6678, 0.5928], ["N", 0.8338, 0.0017, 0.5923], ["N", 0.6692, 0.1716, 0.5934], ["N", 0.8349, 0.5018, 0.5924], ["N", 0.9991, 0.8357, 0.5918], ["N", 0.001, 0.3358, 0.5921], ["Ga", 0.1665, 0.6664, 0.5502], ["Ga", 0.3311, 0.0006, 0.5493], ["Ga", 0.1665, 0.1672, 0.5504], ["Ga", 0.3339, 0.4994, 0.5507], ["Ga", 0.5004, 0.8318, 0.5488], ["Ga", 0.5003, 0.3338, 0.5503], ["Ga", 0.6666, 0.666, 0.5506], ["Ga", 0.8339, 0.0003, 0.5501], ["Ga", 0.67, 0.1703, 0.5496], ["Ga", 0.8337, 0.5006, 0.5503], ["Ga", 0.9991, 0.8334, 0.5499], ["Ga", 0.0011, 0.3341, 0.5502], ["N", 0.0, 0.5, 0.5363], ["N", 0.1667, 0.8333, 0.5363], ["N", 0.0, 0.0, 0.5363], ["N", 0.1667, 0.3333, 0.5363], ["N", 0.3333, 0.6667, 0.5363], ["N", 0.3333, 0.1667, 0.5363], ["N", 0.5, 0.5, 0.5363], ["N", 0.6667, 0.8333, 0.5363], ["N", 0.5, 0.0, 0.5363], ["N", 0.6667, 0.3333, 0.5363], ["N", 0.8333, 0.6667, 0.5363], ["N", 0.8333, 0.1667, 0.5363], ["Ga", 0.0, 0.5, 0.494], ["Ga", 0.1667, 0.8333, 0.494], ["Ga", 0.0, 0.0, 0.494], ["Ga", 0.1667, 0.3333, 0.494], ["Ga", 0.3333, 0.6667, 0.494], ["Ga", 0.3333, 0.1667, 0.494], ["Ga", 0.5, 0.5, 0.494], ["Ga", 0.6667, 0.8333, 0.494], ["Ga", 0.5, 0.0, 0.494], ["Ga", 0.6667, 0.3333, 0.494], ["Ga", 0.8333, 0.6667, 0.494], ["Ga", 0.8333, 0.1667, 0.494], ["N", 0.1667, 0.6667, 0.4802], ["N", 0.3333, 1.0, 0.4802], ["N", 0.1667, 0.1667, 0.4802], ["N", 0.3333, 0.5, 0.4802], ["N", 0.5, 0.8333, 0.4802], ["N", 0.5, 0.3333, 0.4802], ["N", 0.6667, 0.6667, 0.4802], ["N", 0.8333, 1.0, 0.4802], ["N", 0.6667, 0.1667, 0.4802], ["N", 0.8333, 0.5, 0.4802], ["N", 0.0, 0.8333, 0.4802], ["N", 1.0, 0.3333, 0.4802], ["Ga", 0.1667, 0.6667, 0.4379], ["Ga", 0.3333, 1.0, 0.4379], ["Ga", 0.1667, 0.1667, 0.4379], ["Ga", 0.3333, 0.5, 0.4379], ["Ga", 0.5, 0.8333, 0.4379], ["Ga", 0.5, 0.3333, 0.4379], ["Ga", 0.6667, 0.6667, 0.4379], ["Ga", 0.8333, 1.0, 0.4379], ["Ga", 0.6667, 0.1667, 0.4379], ["Ga", 0.8333, 0.5, 0.4379], ["Ga", 0.0, 0.8333, 0.4379], ["Ga", 1.0, 0.3333, 0.4379], ["N", 0.0, 0.5, 0.424], ["N", 0.1667, 0.8333, 0.424], ["N", 0.0, 0.0, 0.424], ["N", 0.1667, 0.3333, 0.424], ["N", 0.3333, 0.6667, 0.424], ["N", 0.3333, 0.1667, 0.424], ["N", 0.5, 0.5, 0.424], ["N", 0.6667, 0.8333, 0.424], ["N", 0.5, 0.0, 0.424], ["N", 0.6667, 0.3333, 0.424], ["N", 0.8333, 0.6667, 0.424], ["N", 0.8333, 0.1667, 0.424], ["Ga", 0.0, 0.5, 0.3818], ["Ga", 0.1667, 0.8333, 0.3818], ["Ga", 0.0, 0.0, 0.3818], ["Ga", 0.1667, 0.3333, 0.3818], ["Ga", 0.3333, 0.6667, 0.3818], ["Ga", 0.3333, 0.1667, 0.3818], ["Ga", 0.5, 0.5, 0.3818], ["Ga", 0.6667, 0.8333, 0.3818], ["Ga", 0.5, 0.0, 0.3818], ["Ga", 0.6667, 0.3333, 0.3818], ["Ga", 0.8333, 0.6667, 0.3818], ["Ga", 0.8333, 0.1667, 0.3818], ["N", 0.1667, 0.6667, 0.3679], ["N", 0.3333, 1.0, 0.3679], ["N", 0.1667, 0.1667, 0.3679], ["N", 0.3333, 0.5, 0.3679], ["N", 0.5, 0.8333, 0.3679], ["N", 0.5, 0.3333, 0.3679], ["N", 0.6667, 0.6667, 0.3679], ["N", 0.8333, 1.0, 0.3679], ["N", 0.6667, 0.1667, 0.3679], ["N", 0.8333, 0.5, 0.3679], ["N", 0.0, 0.8333, 0.3679], ["N", 1.0, 0.3333, 0.3679], ["H", 0.3333, 1.0, 0.3459], ["H", 0.1667, 0.1667, 0.3459], ["H", 0.3333, 0.5, 0.3459], ["H", 0.5, 0.8333, 0.3459], ["H", 0.6667, 0.6667, 0.3459], ["H", 0.6667, 0.1667, 0.3459], ["H", 0.8333, 0.5, 0.3459], ["H", 0.0, 0.8333, 0.3459], ["H", 1.0, 0.3333, 0.3459], ["Ga", 0.0027, 0.5034, 0.0018], ["Ga", 0.1663, 0.8346, 0.0003], ["Ga", 0.9989, 0.0017, 0.9993], ["Ga", 0.1688, 0.3333, 0.0012], ["Ga", 0.3327, 0.6672, 0.0004], ["Ga", 0.3336, 0.167, 0.9998], ["Ga", 0.5014, 0.5003, 0.0003], ["Ga", 0.6673, 0.8333, 0.0001], ["Ga", 0.4999, 0.9992, 0.0003], ["Ga", 0.6656, 0.332, 0.0003], ["Ga", 0.8331, 0.6682, 0.0006], ["Ga", 0.8322, 0.1659, 0.0009], ["N", 0.1675, 0.6686, 0.0148], ["N", 0.3338, 0.0013, 0.0135], ["N", 0.167, 0.166, 0.0139], ["N", 0.3346, 0.5006, 0.0139], ["N", 0.4999, 0.8325, 0.0137], ["N", 0.5001, 0.3329, 0.0137], ["N", 0.6654, 0.666, 0.0145], ["N", 0.8336, 0.0015, 0.0139], ["N", 0.6676, 0.1676, 0.0142], ["N", 0.833, 0.4992, 0.0138], ["N", 0.9998, 0.836, 0.0134], ["N", 0.0003, 0.3334, 0.0137], ["Ga", 0.1672, 0.6673, 0.0565], ["Ga", 0.3336, 0.0003, 0.0559], ["Ga", 0.1667, 0.166, 0.0561], ["Ga", 0.3338, 0.5002, 0.0561], ["Ga", 0.5001, 0.833, 0.056], ["Ga", 0.5001, 0.3334, 0.0561], ["Ga", 0.6664, 0.6666, 0.0563], ["Ga", 0.8335, 0.0, 0.0561], ["Ga", 0.667, 0.167, 0.0563], ["Ga", 0.8332, 0.4999, 0.0562], ["Ga", 0.0, 0.8339, 0.0559], ["Ga", 0.0002, 0.3331, 0.0563], ["N", 0.0, 0.5, 0.0699], ["N", 0.1667, 0.8333, 0.0699], ["N", 0.0, 0.0, 0.0699], ["N", 0.1667, 0.3333, 0.0699], ["N", 0.3333, 0.6667, 0.0699], ["N", 0.3333, 0.1667, 0.0699], ["N", 0.5, 0.5, 0.0699], ["N", 0.6667, 0.8333, 0.0699], ["N", 0.5, 0.0, 0.0699], ["N", 0.6667, 0.3333, 0.0699], ["N", 0.8333, 0.6667, 0.0699], ["N", 0.8333, 0.1667, 0.0699], ["Ga", 0.0, 0.5, 0.1122], ["Ga", 0.1667, 0.8333, 0.1122], ["Ga", 0.0, 0.0, 0.1122], ["Ga", 0.1667, 0.3333, 0.1122], ["Ga", 0.3333, 0.6667, 0.1122], ["Ga", 0.3333, 0.1667, 0.1122], ["Ga", 0.5, 0.5, 0.1122], ["Ga", 0.6667, 0.8333, 0.1122], ["Ga", 0.5, 0.0, 0.1122], ["Ga", 0.6667, 0.3333, 0.1122], ["Ga", 0.8333, 0.6667, 0.1122], ["Ga", 0.8333, 0.1667, 0.1122], ["N", 0.1667, 0.6667, 0.1261], ["N", 0.3333, 1.0, 0.1261], ["N", 0.1667, 0.1667, 0.1261], ["N", 0.3333, 0.5, 0.1261], ["N", 0.5, 0.8333, 0.1261], ["N", 0.5, 0.3333, 0.1261], ["N", 0.6667, 0.6667, 0.1261], ["N", 0.8333, 1.0, 0.1261], ["N", 0.6667, 0.1667, 0.1261], ["N", 0.8333, 0.5, 0.1261], ["N", 0.0, 0.8333, 0.1261], ["N", 1.0, 0.3333, 0.1261], ["Ga", 0.1667, 0.6667, 0.1683], ["Ga", 0.3333, 1.0, 0.1683], ["Ga", 0.1667, 0.1667, 0.1683], ["Ga", 0.3333, 0.5, 0.1683], ["Ga", 0.5, 0.8333, 0.1683], ["Ga", 0.5, 0.3333, 0.1683], ["Ga", 0.6667, 0.6667, 0.1683], ["Ga", 0.8333, 1.0, 0.1683], ["Ga", 0.6667, 0.1667, 0.1683], ["Ga", 0.8333, 0.5, 0.1683], ["Ga", 0.0, 0.8333, 0.1683], ["Ga", 1.0, 0.3333, 0.1683], ["N", 0.0, 0.5, 0.1822], ["N", 0.1667, 0.8333, 0.1822], ["N", 0.0, 0.0, 0.1822], ["N", 0.1667, 0.3333, 0.1822], ["N", 0.3333, 0.6667, 0.1822], ["N", 0.3333, 0.1667, 0.1822], ["N", 0.5, 0.5, 0.1822], ["N", 0.6667, 0.8333, 0.1822], ["N", 0.5, 0.0, 0.1822], ["N", 0.6667, 0.3333, 0.1822], ["N", 0.8333, 0.6667, 0.1822], ["N", 0.8333, 0.1667, 0.1822], ["Ga", 0.0, 0.5, 0.2245], ["Ga", 0.1667, 0.8333, 0.2245], ["Ga", 0.0, 0.0, 0.2245], ["Ga", 0.1667, 0.3333, 0.2245], ["Ga", 0.3333, 0.6667, 0.2245], ["Ga", 0.3333, 0.1667, 0.2245], ["Ga", 0.5, 0.5, 0.2245], ["Ga", 0.6667, 0.8333, 0.2245], ["Ga", 0.5, 0.0, 0.2245], ["Ga", 0.6667, 0.3333, 0.2245], ["Ga", 0.8333, 0.6667, 0.2245], ["Ga", 0.8333, 0.1667, 0.2245], ["N", 0.1667, 0.6667, 0.2383], ["N", 0.3333, 1.0, 0.2383], ["N", 0.1667, 0.1667, 0.2383], ["N", 0.3333, 0.5, 0.2383], ["N", 0.5, 0.8333, 0.2383], ["N", 0.5, 0.3333, 0.2383], ["N", 0.6667, 0.6667, 0.2383], ["N", 0.8333, 1.0, 0.2383], ["N", 0.6667, 0.1667, 0.2383], ["N", 0.8333, 0.5, 0.2383], ["N", 0.0, 0.8333, 0.2383], ["N", 1.0, 0.3333, 0.2383], ["H", 0.3333, 1.0, 0.2603], ["H", 0.1667, 0.1667, 0.2603], ["H", 0.3333, 0.5, 0.2603], ["H", 0.5, 0.8333, 0.2603], ["H", 0.6667, 0.6667, 0.2603], ["H", 0.6667, 0.1667, 0.2603], ["H", 0.8333, 0.5, 0.2603], ["H", 0.0, 0.8333, 0.2603], ["H", 1.0, 0.3333, 0.2603], ["O", 0.68, 0.0068, 0.9117], ["Hf", 0.0073, 0.3393, 0.9389], ["Mg", 0.4343, 0.3464, 0.7672], ["O", 0.3213, 0.3096, 0.6969], ["Hf", 0.3948, 0.8446, 0.8295], ["O", 0.2462, 0.6382, 0.8227], ["O", 0.4755, 0.7512, 0.8577], ["O", 0.5057, 0.1716, 0.9119], ["O", 0.1516, 0.835, 0.6448], ["O", 0.677, 0.5205, 0.6954], ["O", 0.7398, 0.4199, 0.8579], ["O", 0.1155, 0.7792, 0.7944], ["O", 0.3221, 0.3311, 0.9138], ["Hf", 0.6066, 0.2179, 0.8434], ["Hf", 0.1021, 0.5903, 0.7916], ["Mg", 0.4844, 0.8393, 0.7645], ["Hf", 0.0122, 0.3414, 0.6738], ["O", 0.1561, 0.0135, 0.6968], ["Mg", 0.2556, 0.9695, 0.7798], ["Mg", 0.1733, 0.1757, 0.6692], ["O", 0.0006, 0.9466, 0.7564], ["Mg", 0.0807, 0.8639, 0.8283], ["O", 0.0204, 0.4047, 0.8612], ["O", 0.6951, 0.8336, 0.9613], ["O", 0.0233, 0.3742, 0.7943], ["O", 0.5366, 0.6788, 0.6955], ["O", 0.8469, 0.3517, 0.9138], ["Hf", 0.1864, 0.6942, 0.9363], ["O", 0.1926, 0.0545, 0.8117], ["O", 0.1942, 0.8563, 0.7393], ["Hf", 0.1711, 0.6731, 0.7252], ["Hf", 0.3363, 0.0134, 0.8834], ["Hf", 0.827, 0.4967, 0.6739], ["O", 0.6752, 0.3609, 0.647], ["O", 0.3507, 0.7092, 0.6442], ["O", 0.5247, 0.0148, 0.9615], ["O", 0.1661, 0.3345, 0.9606], ["O", 0.6106, 0.3566, 0.7563], ["O", 0.5116, 0.0111, 0.7399], ["Hf", 0.6515, 0.1481, 0.9349], ["Hf", 0.5595, 0.1658, 0.7691], ["Hf", 0.0202, 0.8502, 0.6742], ["O", 0.6588, 0.3241, 0.9591], ["O", 0.0054, 0.0283, 0.9594], ["O", 0.3896, 0.188, 0.8608], ["Hf", 0.8316, 0.8798, 0.7788], ["Mg", 0.983, 0.8038, 0.8984], ["Hf", 0.2819, 0.2333, 0.8307], ["O", 0.3364, 0.4478, 0.8574], ["O", 0.6565, 0.9927, 0.6892], ["O", 0.5067, 0.672, 0.916], ["O", 0.2672, 0.6574, 0.7602], ["Mg", 0.9437, 0.2419, 0.8284], ["O", 0.8824, 0.8045, 0.8139], ["O", 0.5071, 0.1809, 0.6955], ["O", 0.5056, 0.0119, 0.8622], ["Mg", 0.0053, 0.7691, 0.7568], ["Mg", 0.6651, 0.1596, 0.7097], ["O", 0.3112, 0.6506, 0.9607], ["O", 0.5231, 0.241, 0.8085], ["Hf", 0.7953, 0.6033, 0.829], ["O", 0.8351, 0.8334, 0.69], ["O", 0.4542, 0.5049, 0.7442], ["O", 0.5184, 0.4983, 0.6467], ["O", 0.3553, 0.3915, 0.802], ["Mg", 0.8332, 0.5035, 0.9413], ["O", 0.0163, 0.6723, 0.6916], ["Hf", 0.492, 0.8071, 0.6768], ["Mg", 0.3515, 0.0156, 0.7167], ["Mg", 0.1541, 0.1065, 0.7346], ["Hf", 0.9199, 0.4921, 0.8793], ["O", 0.3379, 0.1918, 0.6458], ["O", 0.1562, 0.4974, 0.7007], ["O", 0.1613, 0.9964, 0.905], ["O", 0.2398, 0.8778, 0.8518], ["O", 0.5013, 0.7693, 0.803], ["O", 0.9986, 0.9979, 0.6466], ["Mg", 0.2746, 0.4242, 0.7218], ["Mg", 0.8308, 0.9884, 0.9354], ["O", 0.659, 0.8146, 0.7523], ["Mg", 0.3431, 0.512, 0.9385], ["O", 0.3492, 0.1388, 0.755], ["O", 0.4998, 0.4956, 0.9595], ["O", 0.8789, 0.5265, 0.8025], ["O", 0.8169, 0.6499, 0.9615], ["Hf", 0.435, 0.5846, 0.8239], ["O", 0.8537, 0.1685, 0.6458], ["O", 0.1496, 0.3261, 0.6467], ["O", 0.1237, 0.2661, 0.745], ["O", 0.9438, 0.6874, 0.8605], ["O", 0.6702, 0.5005, 0.916], ["O", 0.8355, 0.1743, 0.9589], ["O", 0.7667, 0.2301, 0.7521], ["O", 0.7955, 0.6694, 0.7569], ["Hf", 0.1637, 0.3608, 0.8791], ["O", 0.9977, 0.5747, 0.7504], ["O", 0.6606, 0.8351, 0.6457], ["O", 0.1675, 0.4939, 0.9135], ["O", 0.3371, 0.8351, 0.9079], ["O", 0.3237, 0.8004, 0.695], ["O", 0.3319, 0.1855, 0.9593], ["O", 0.0022, 0.6395, 0.9123], ["Hf", 0.6843, 0.68, 0.9351], ["O", 0.8416, 0.3416, 0.693], ["Mg", 0.672, 0.6657, 0.6651], ["Hf", 0.5118, 0.8314, 0.8964], ["Hf", 0.9486, 0.237, 0.7633], ["Mg", 0.8014, 0.4836, 0.7623], ["O", 0.1689, 0.8221, 0.9611], ["Hf", 0.6347, 0.6431, 0.7302], ["Mg", 0.1757, 0.6847, 0.6619], ["O", 0.0066, 0.5036, 0.9608], ["O", 0.0997, 0.2137, 0.8473], ["O", 0.9855, 0.1639, 0.693], ["O", 0.0031, 0.5004, 0.6469], ["O", 0.8809, 0.0767, 0.7894], ["O", 0.8301, 0.8304, 0.9114], ["Hf", 0.8301, 0.0032, 0.6719], ["Hf", 0.1651, 0.1424, 0.9331], ["O", 0.6097, 0.5828, 0.8268], ["Hf", 0.4987, 0.3379, 0.9317], ["Hf", 0.4816, 0.3241, 0.6749], ["O", 0.845, 0.6694, 0.6468], ["O", 0.7497, 0.1914, 0.8283], ["O", 0.0349, 0.2038, 0.9112], ["O", 0.4316, 0.9687, 0.7947]]}, "structure_after_r2scan": {"lattice_angstrom": [[9.567, 5.524, 0.0], [-9.567, 5.524, 0.0], [0.0, 0.0, 46.283]], "sites_fractional": [["Ga", 0.0016, 0.4994, 0.6063], ["Ga", 0.1657, 0.8344, 0.6059], ["Ga", 0.0019, 0.0009, 0.6062], ["Ga", 0.168, 0.3341, 0.6076], ["Ga", 0.3373, 0.669, 0.6056], ["Ga", 0.3365, 0.1719, 0.6069], ["Ga", 0.5024, 0.4986, 0.6081], ["Ga", 0.6692, 0.8339, 0.6056], ["Ga", 0.5016, 0.0018, 0.5989], ["Ga", 0.6682, 0.3387, 0.6075], ["Ga", 0.8371, 0.6674, 0.6067], ["Ga", 0.8387, 0.1685, 0.6069], ["N", 0.1683, 0.6677, 0.5925], ["N", 0.3341, 0.0021, 0.5925], ["N", 0.168, 0.1677, 0.5926], ["N", 0.3361, 0.501, 0.5933], ["N", 0.5042, 0.8359, 0.5912], ["N", 0.5028, 0.3342, 0.592], ["N", 0.6691, 0.6672, 0.5928], ["N", 0.835, 0.0009, 0.5923], ["N", 0.6704, 0.1705, 0.5934], ["N", 0.8364, 0.501, 0.5925], ["N", 0.0005, 0.8347, 0.5919], ["N", 0.0021, 0.3348, 0.5922], ["Ga", 0.1663, 0.6663, 0.5504], ["Ga", 0.3314, 0.0006, 0.5496], ["Ga", 0.1666, 0.1671, 0.5506], ["Ga", 0.3337, 0.4992, 0.5509], ["Ga", 0.5006, 0.832, 0.549], ["Ga", 0.5005, 0.3339, 0.5505], ["Ga", 0.6669, 0.6659, 0.5507], ["Ga", 0.8339, 0.0002, 0.5503], ["Ga", 0.6696, 0.1698, 0.55], ["Ga", 0.834, 0.5005, 0.5505], ["Ga", 0.9992, 0.8333, 0.5502], ["Ga", 0.001, 0.334, 0.5504], ["N", 0.0, 0.5, 0.5363], ["N", 0.1667, 0.8333, 0.5363], ["N", 0.0, 0.0, 0.5363], ["N", 0.1667, 0.3333, 0.5363], ["N", 0.3333, 0.6667, 0.5363], ["N", 0.3333, 0.1667, 0.5363], ["N", 0.5, 0.5, 0.5363], ["N", 0.6667, 0.8333, 0.5363], ["N", 0.5, 0.0, 0.5363], ["N", 0.6667, 0.3333, 0.5363], ["N", 0.8333, 0.6667, 0.5363], ["N", 0.8333, 0.1667, 0.5363], ["Ga", 0.0, 0.5, 0.494], ["Ga", 0.1667, 0.8333, 0.494], ["Ga", 0.0, 0.0, 0.494], ["Ga", 0.1667, 0.3333, 0.494], ["Ga", 0.3333, 0.6667, 0.494], ["Ga", 0.3333, 0.1667, 0.494], ["Ga", 0.5, 0.5, 0.494], ["Ga", 0.6667, 0.8333, 0.494], ["Ga", 0.5, 0.0, 0.494], ["Ga", 0.6667, 0.3333, 0.494], ["Ga", 0.8333, 0.6667, 0.494], ["Ga", 0.8333, 0.1667, 0.494], ["N", 0.1667, 0.6667, 0.4802], ["N", 0.3333, 1.0, 0.4802], ["N", 0.1667, 0.1667, 0.4802], ["N", 0.3333, 0.5, 0.4802], ["N", 0.5, 0.8333, 0.4802], ["N", 0.5, 0.3333, 0.4802], ["N", 0.6667, 0.6667, 0.4802], ["N", 0.8333, 1.0, 0.4802], ["N", 0.6667, 0.1667, 0.4802], ["N", 0.8333, 0.5, 0.4802], ["N", 0.0, 0.8333, 0.4802], ["N", 1.0, 0.3333, 0.4802], ["Ga", 0.1667, 0.6667, 0.4379], ["Ga", 0.3333, 1.0, 0.4379], ["Ga", 0.1667, 0.1667, 0.4379], ["Ga", 0.3333, 0.5, 0.4379], ["Ga", 0.5, 0.8333, 0.4379], ["Ga", 0.5, 0.3333, 0.4379], ["Ga", 0.6667, 0.6667, 0.4379], ["Ga", 0.8333, 1.0, 0.4379], ["Ga", 0.6667, 0.1667, 0.4379], ["Ga", 0.8333, 0.5, 0.4379], ["Ga", 0.0, 0.8333, 0.4379], ["Ga", 1.0, 0.3333, 0.4379], ["N", 0.0, 0.5, 0.424], ["N", 0.1667, 0.8333, 0.424], ["N", 0.0, 0.0, 0.424], ["N", 0.1667, 0.3333, 0.424], ["N", 0.3333, 0.6667, 0.424], ["N", 0.3333, 0.1667, 0.424], ["N", 0.5, 0.5, 0.424], ["N", 0.6667, 0.8333, 0.424], ["N", 0.5, 0.0, 0.424], ["N", 0.6667, 0.3333, 0.424], ["N", 0.8333, 0.6667, 0.424], ["N", 0.8333, 0.1667, 0.424], ["Ga", 0.0, 0.5, 0.3818], ["Ga", 0.1667, 0.8333, 0.3818], ["Ga", 0.0, 0.0, 0.3818], ["Ga", 0.1667, 0.3333, 0.3818], ["Ga", 0.3333, 0.6667, 0.3818], ["Ga", 0.3333, 0.1667, 0.3818], ["Ga", 0.5, 0.5, 0.3818], ["Ga", 0.6667, 0.8333, 0.3818], ["Ga", 0.5, 0.0, 0.3818], ["Ga", 0.6667, 0.3333, 0.3818], ["Ga", 0.8333, 0.6667, 0.3818], ["Ga", 0.8333, 0.1667, 0.3818], ["N", 0.1667, 0.6667, 0.3679], ["N", 0.3333, 1.0, 0.3679], ["N", 0.1667, 0.1667, 0.3679], ["N", 0.3333, 0.5, 0.3679], ["N", 0.5, 0.8333, 0.3679], ["N", 0.5, 0.3333, 0.3679], ["N", 0.6667, 0.6667, 0.3679], ["N", 0.8333, 1.0, 0.3679], ["N", 0.6667, 0.1667, 0.3679], ["N", 0.8333, 0.5, 0.3679], ["N", 0.0, 0.8333, 0.3679], ["N", 1.0, 0.3333, 0.3679], ["H", 0.3333, 1.0, 0.3459], ["H", 0.1667, 0.1667, 0.3459], ["H", 0.3333, 0.5, 0.3459], ["H", 0.5, 0.8333, 0.3459], ["H", 0.6667, 0.6667, 0.3459], ["H", 0.6667, 0.1667, 0.3459], ["H", 0.8333, 0.5, 0.3459], ["H", 0.0, 0.8333, 0.3459], ["H", 1.0, 0.3333, 0.3459], ["Ga", 0.0003, 0.5002, 0.0017], ["Ga", 0.164, 0.8314, 0.0], ["Ga", 0.9966, 0.9992, 0.9992], ["Ga", 0.1665, 0.3307, 0.0009], ["Ga", 0.3298, 0.6638, 0.9997], ["Ga", 0.3309, 0.1643, 0.9997], ["Ga", 0.4991, 0.4978, 0.9999], ["Ga", 0.6653, 0.8308, 0.9999], ["Ga", 0.4977, 0.9966, 0.0003], ["Ga", 0.663, 0.3292, 0.0002], ["Ga", 0.8304, 0.6655, 0.0004], ["Ga", 0.8297, 0.1631, 0.0007], ["N", 0.1656, 0.6658, 0.0147], ["N", 0.3315, 0.9988, 0.0134], ["N", 0.1649, 0.1638, 0.0139], ["N", 0.3326, 0.498, 0.0137], ["N", 0.4975, 0.8295, 0.0134], ["N", 0.4978, 0.3307, 0.0136], ["N", 0.6632, 0.6636, 0.0144], ["N", 0.8313, 0.9989, 0.014], ["N", 0.6655, 0.1652, 0.0142], ["N", 0.8309, 0.4968, 0.0138], ["N", 0.9977, 0.8335, 0.0133], ["N", 0.9983, 0.3306, 0.0138], ["Ga", 0.167, 0.667, 0.0563], ["Ga", 0.3331, 1.0, 0.0557], ["Ga", 0.1664, 0.166, 0.0559], ["Ga", 0.3336, 0.5001, 0.0559], ["Ga", 0.4998, 0.8326, 0.0557], ["Ga", 0.4997, 0.3331, 0.0559], ["Ga", 0.666, 0.6663, 0.0561], ["Ga", 0.8332, 0.9997, 0.056], ["Ga", 0.6667, 0.1667, 0.0562], ["Ga", 0.8328, 0.4996, 0.056], ["Ga", 0.9998, 0.8336, 0.0557], ["Ga", 0.9998, 0.3328, 0.0561], ["N", 0.0, 0.5, 0.0699], ["N", 0.1667, 0.8333, 0.0699], ["N", 0.0, 0.0, 0.0699], ["N", 0.1667, 0.3333, 0.0699], ["N", 0.3333, 0.6667, 0.0699], ["N", 0.3333, 0.1667, 0.0699], ["N", 0.5, 0.5, 0.0699], ["N", 0.6667, 0.8333, 0.0699], ["N", 0.5, 0.0, 0.0699], ["N", 0.6667, 0.3333, 0.0699], ["N", 0.8333, 0.6667, 0.0699], ["N", 0.8333, 0.1667, 0.0699], ["Ga", 0.0, 0.5, 0.1122], ["Ga", 0.1667, 0.8333, 0.1122], ["Ga", 0.0, 0.0, 0.1122], ["Ga", 0.1667, 0.3333, 0.1122], ["Ga", 0.3333, 0.6667, 0.1122], ["Ga", 0.3333, 0.1667, 0.1122], ["Ga", 0.5, 0.5, 0.1122], ["Ga", 0.6667, 0.8333, 0.1122], ["Ga", 0.5, 0.0, 0.1122], ["Ga", 0.6667, 0.3333, 0.1122], ["Ga", 0.8333, 0.6667, 0.1122], ["Ga", 0.8333, 0.1667, 0.1122], ["N", 0.1667, 0.6667, 0.1261], ["N", 0.3333, 1.0, 0.1261], ["N", 0.1667, 0.1667, 0.1261], ["N", 0.3333, 0.5, 0.1261], ["N", 0.5, 0.8333, 0.1261], ["N", 0.5, 0.3333, 0.1261], ["N", 0.6667, 0.6667, 0.1261], ["N", 0.8333, 1.0, 0.1261], ["N", 0.6667, 0.1667, 0.1261], ["N", 0.8333, 0.5, 0.1261], ["N", 0.0, 0.8333, 0.1261], ["N", 1.0, 0.3333, 0.1261], ["Ga", 0.1667, 0.6667, 0.1683], ["Ga", 0.3333, 1.0, 0.1683], ["Ga", 0.1667, 0.1667, 0.1683], ["Ga", 0.3333, 0.5, 0.1683], ["Ga", 0.5, 0.8333, 0.1683], ["Ga", 0.5, 0.3333, 0.1683], ["Ga", 0.6667, 0.6667, 0.1683], ["Ga", 0.8333, 1.0, 0.1683], ["Ga", 0.6667, 0.1667, 0.1683], ["Ga", 0.8333, 0.5, 0.1683], ["Ga", 0.0, 0.8333, 0.1683], ["Ga", 1.0, 0.3333, 0.1683], ["N", 0.0, 0.5, 0.1822], ["N", 0.1667, 0.8333, 0.1822], ["N", 0.0, 0.0, 0.1822], ["N", 0.1667, 0.3333, 0.1822], ["N", 0.3333, 0.6667, 0.1822], ["N", 0.3333, 0.1667, 0.1822], ["N", 0.5, 0.5, 0.1822], ["N", 0.6667, 0.8333, 0.1822], ["N", 0.5, 0.0, 0.1822], ["N", 0.6667, 0.3333, 0.1822], ["N", 0.8333, 0.6667, 0.1822], ["N", 0.8333, 0.1667, 0.1822], ["Ga", 0.0, 0.5, 0.2245], ["Ga", 0.1667, 0.8333, 0.2245], ["Ga", 0.0, 0.0, 0.2245], ["Ga", 0.1667, 0.3333, 0.2245], ["Ga", 0.3333, 0.6667, 0.2245], ["Ga", 0.3333, 0.1667, 0.2245], ["Ga", 0.5, 0.5, 0.2245], ["Ga", 0.6667, 0.8333, 0.2245], ["Ga", 0.5, 0.0, 0.2245], ["Ga", 0.6667, 0.3333, 0.2245], ["Ga", 0.8333, 0.6667, 0.2245], ["Ga", 0.8333, 0.1667, 0.2245], ["N", 0.1667, 0.6667, 0.2383], ["N", 0.3333, 1.0, 0.2383], ["N", 0.1667, 0.1667, 0.2383], ["N", 0.3333, 0.5, 0.2383], ["N", 0.5, 0.8333, 0.2383], ["N", 0.5, 0.3333, 0.2383], ["N", 0.6667, 0.6667, 0.2383], ["N", 0.8333, 1.0, 0.2383], ["N", 0.6667, 0.1667, 0.2383], ["N", 0.8333, 0.5, 0.2383], ["N", 0.0, 0.8333, 0.2383], ["N", 1.0, 0.3333, 0.2383], ["H", 0.3333, 1.0, 0.2603], ["H", 0.1667, 0.1667, 0.2603], ["H", 0.3333, 0.5, 0.2603], ["H", 0.5, 0.8333, 0.2603], ["H", 0.6667, 0.6667, 0.2603], ["H", 0.6667, 0.1667, 0.2603], ["H", 0.8333, 0.5, 0.2603], ["H", 0.0, 0.8333, 0.2603], ["H", 1.0, 0.3333, 0.2603], ["O", 0.6742, 0.0013, 0.9113], ["Hf", 0.0005, 0.3314, 0.9385], ["Mg", 0.4417, 0.3276, 0.7697], ["O", 0.3256, 0.3118, 0.6956], ["Hf", 0.381, 0.8341, 0.8301], ["O", 0.2342, 0.6243, 0.8237], ["O", 0.464, 0.744, 0.8579], ["O", 0.498, 0.1637, 0.9121], ["O", 0.1524, 0.8319, 0.645], ["O", 0.6794, 0.5161, 0.6958], ["O", 0.7189, 0.3945, 0.8567], ["O", 0.1253, 0.7795, 0.7945], ["O", 0.3165, 0.3218, 0.9139], ["Hf", 0.5712, 0.202, 0.8412], ["Hf", 0.0968, 0.5835, 0.7916], ["Mg", 0.4794, 0.8196, 0.7636], ["Hf", 0.0161, 0.3397, 0.6746], ["O", 0.1513, 0.0119, 0.6964], ["Mg", 0.2639, 0.9786, 0.7806], ["Mg", 0.176, 0.1736, 0.6692], ["O", 0.9926, 0.9425, 0.7562], ["Mg", 0.0762, 0.8576, 0.8274], ["O", 0.9884, 0.3805, 0.8606], ["O", 0.6906, 0.8276, 0.9612], ["O", 0.0147, 0.3662, 0.7941], ["O", 0.5359, 0.674, 0.6962], ["O", 0.8333, 0.3388, 0.9147], ["Hf", 0.1767, 0.6835, 0.9359], ["O", 0.1832, 0.0482, 0.8116], ["O", 0.1977, 0.8537, 0.7392], ["Hf", 0.1721, 0.6699, 0.7254], ["Hf", 0.3243, 0.9997, 0.8847], ["Hf", 0.8304, 0.494, 0.6739], ["O", 0.6783, 0.3584, 0.6469], ["O", 0.3533, 0.711, 0.6439], ["O", 0.52, 0.0097, 0.9616], ["O", 0.1588, 0.3276, 0.9605], ["O", 0.6214, 0.3287, 0.7595], ["O", 0.5135, 0.0075, 0.7449], ["Hf", 0.646, 0.142, 0.9346], ["Hf", 0.5993, 0.1555, 0.7754], ["Hf", 0.0204, 0.8478, 0.6744], ["O", 0.6523, 0.3181, 0.9594], ["O", 0.0004, 0.0233, 0.9595], ["O", 0.3744, 0.1723, 0.8613], ["Hf", 0.8283, 0.8726, 0.7798], ["Mg", 0.9731, 0.7917, 0.8984], ["Hf", 0.2767, 0.2281, 0.8296], ["O", 0.3229, 0.4383, 0.8576], ["O", 0.6562, 0.9884, 0.69], ["O", 0.4998, 0.6658, 0.9158], ["O", 0.2662, 0.6493, 0.7603], ["Mg", 0.9157, 0.2275, 0.8264], ["O", 0.8781, 0.7917, 0.814], ["O", 0.5112, 0.1789, 0.6963], ["O", 0.4956, 0.0035, 0.8624], ["Mg", 0.0098, 0.7705, 0.7568], ["Mg", 0.6697, 0.1585, 0.7109], ["O", 0.3016, 0.6392, 0.9604], ["O", 0.49, 0.2503, 0.8096], ["Hf", 0.7818, 0.5915, 0.8292], ["O", 0.8337, 0.8288, 0.6901], ["O", 0.4675, 0.4906, 0.7452], ["O", 0.5232, 0.4969, 0.6466], ["O", 0.3402, 0.3877, 0.8015], ["Mg", 0.8263, 0.4961, 0.9417], ["O", 0.0181, 0.6698, 0.6917], ["Hf", 0.4943, 0.8031, 0.6769], ["Mg", 0.361, 0.0284, 0.7211], ["Mg", 0.1516, 0.1018, 0.7347], ["Hf", 0.896, 0.4741, 0.8797], ["O", 0.3413, 0.1886, 0.6458], ["O", 0.1591, 0.4935, 0.701], ["O", 0.1517, 0.9855, 0.9059], ["O", 0.2235, 0.8641, 0.8536], ["O", 0.4864, 0.7639, 0.8033], ["O", 0.9973, 0.9938, 0.6465], ["Mg", 0.2847, 0.4218, 0.7228], ["Mg", 0.8261, 0.9822, 0.9347], ["O", 0.656, 0.8053, 0.7536], ["Mg", 0.3349, 0.5023, 0.9373], ["O", 0.3277, 0.135, 0.7534], ["O", 0.4944, 0.4902, 0.9593], ["O", 0.8789, 0.526, 0.8032], ["O", 0.8085, 0.6422, 0.9616], ["Hf", 0.4199, 0.5743, 0.8237], ["O", 0.8535, 0.1639, 0.646], ["O", 0.1498, 0.3226, 0.6467], ["O", 0.1308, 0.2653, 0.7447], ["O", 0.9199, 0.6658, 0.862], ["O", 0.6647, 0.4934, 0.9155], ["O", 0.8298, 0.1673, 0.9592], ["O", 0.7795, 0.2041, 0.7504], ["O", 0.7966, 0.6636, 0.7568], ["Hf", 0.1435, 0.3466, 0.877], ["O", 0.9977, 0.5739, 0.7506], ["O", 0.6623, 0.8329, 0.6458], ["O", 0.1553, 0.4836, 0.9125], ["O", 0.3302, 0.8263, 0.9084], ["O", 0.3276, 0.7921, 0.6957], ["O", 0.3256, 0.1788, 0.9595], ["O", 0.9919, 0.6267, 0.9124], ["Hf", 0.6769, 0.6734, 0.9347], ["O", 0.8441, 0.34, 0.6931], ["Mg", 0.6742, 0.6633, 0.6654], ["Hf", 0.5052, 0.8253, 0.8963], ["Hf", 0.9588, 0.2248, 0.7643], ["Mg", 0.8028, 0.4864, 0.7629], ["O", 0.1606, 0.8109, 0.9611], ["Hf", 0.638, 0.6384, 0.7301], ["Mg", 0.179, 0.684, 0.6625], ["O", 0.9992, 0.4944, 0.9609], ["O", 0.0866, 0.2035, 0.8461], ["O", 0.9868, 0.1611, 0.6932], ["O", 0.0062, 0.4986, 0.647], ["O", 0.88, 0.0684, 0.7926], ["O", 0.8227, 0.8225, 0.911], ["Hf", 0.8309, 0.0013, 0.6724], ["Hf", 0.1593, 0.1357, 0.9329], ["O", 0.6002, 0.581, 0.8259], ["Hf", 0.4927, 0.3307, 0.9315], ["Hf", 0.4848, 0.3209, 0.675], ["O", 0.8463, 0.6668, 0.6468], ["O", 0.7112, 0.1843, 0.8168], ["O", 0.0257, 0.1942, 0.911], ["O", 0.4341, 0.9856, 0.8004]]}, "definitions": "The barrier for holes is the channel's valence edge less the insulator's, and that for electrons is the insulator's conduction edge less the channel's. By our own rule, the glass's valence edge passes over one filled level for every 20 anions, which in oxides usually puts it 0.2 to 0.7 eV under the highest, and with nitrogen can put it further. Its conduction edge passes over up to as many empty levels that are spread over fewer than ten atoms.", "run_times": ["r²SCAN and HSE06 on the channel's crystal (4 atoms): 11 s on 16 vCPUs (Intel Xeon).", "melt, quench and vibrations of the glass with PET-MAD, 6 runs (104 atoms): 1,534 to 2,556 s each on 4 vCPUs (AMD EPYC).", "r²SCAN relaxation of the glass in the DFT code, 6 runs (104 atoms): 89 to 651 s each on 16 vCPUs (AMD EPYC, Intel Xeon).", "levels of the glass in the DFT code, once with HSE06 and twice with dielectric-dependent PBE0, 6 runs (104 atoms): 507 to 1,567 s each on 16 vCPUs (AMD EPYC, Intel Xeon).", "melt and quench of the insulator on the channel with PET-MAD, 10 runs (294 atoms): 1,139 to 3,382 s each on 16 vCPUs (AMD EPYC).", "r²SCAN relaxation of the stack in the DFT code, 10 runs (384 atoms): 464 to 946 s each on 16 vCPUs (AMD EPYC, Intel Xeon)."]}